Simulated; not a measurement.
{"formula": "La2PdSn", "space_group": "Amm2", "property": "Bader charges", "method": {"name": "r²SCAN, with Bader's analysis of the density", "program": "our DFT code", "known_error": "In our tests on over 100 crystals, our DFT code's and VASP's mean charges of an element differed by 0.01 e in the median, and by about 0.3 e at most, in perchlorates, where our DFT code's match a calculation with all the electrons."}, "notes": ["Sites are numbered by element in the order of the structure's list, and are given only where an element's atoms differ by 0.05 e or more.", "A Bader charge is not an oxidation state: in a salt it's usually smaller, and in an alloy it also counts how the atoms share the space.", "Our own script averages the atoms' charges, and gives any maximum of the density on a bond between two like atoms of a non-metal or metalloid to those atoms.", "Electrons between the atoms, as in an electride, count as an atom's unless the density has a maximum there.", "The values leave out spin–orbit coupling."], "values": {"mean_charges_e": {"La": 1.39, "Pd": -1.42, "Sn": -1.36}, "charges_of_unlike_sites_e": {"La1": 1.36, "La2": 1.43}, "mean_basin_volumes_Å3": {"La": 25.5, "Pd": 31.5, "Sn": 35.1}}, "structure": {"cell": {"a": 4.552, "b": 4.383, "c": 11.774}, "sites": [["La", "2a", 0, 0, 0], ["La", "2b", 0.5, 0, 0.2791], ["Pd", "2a", 0, 0, 0.7263], ["Sn", "2b", 0.5, 0, 0.5673]], "relaxed_in": "r²SCAN", "starting_structure": "a calculated one from the Open Quantum Materials Database"}, "ground_state": {"method": "r²SCAN", "program": "our DFT code", "energy_above_hull_meV_per_atom": 77, "magnetic_order": "none"}, "run_times": {"this_property": ["Our DFT code, r²SCAN single point with Bader charges (4 atoms, 1,920 k-points): 73 s on 4 vCPUs (Intel Xeon)."]}}